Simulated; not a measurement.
{"material": "A free film of polar orthorhombic (Pca2₁) HfO2 with (110) faces, 8 layers of cations thick, at its crystal's own lattice, with 4 × (H2O taken up) on each face of the cell", "series": ["A free film of polar orthorhombic (Pca2₁) HfO2 with (110) faces, 8 layers of cations thick, at its crystal's own lattice, with both faces ended alike. What changes is the ending.", "A free film of HfO2 with faces that come from the fluorite cube's {110}, 8 layers of cations thick, at its crystal's own lattice, with 4 × (H2O taken up) on each face of the cell. What changes is the phase and its face.", "A free film of polar orthorhombic (Pca2₁) HfO2 with (110) faces, 8 layers of cations thick, at its crystal's own lattice, with n × (H2O taken up) on each face of the cell. What changes is the number n.", "A free film of a compound in the phase polar orthorhombic (Pca2₁) with (110) faces, 8 layers of cations thick, at its crystal's own lattice, with 4 × (H2O taken up) on each face of the cell. What changes is the compound."], "method": "Plane-wave PAW DFT in VASP 6.6.1, with static nuclei and a 600 eV cutoff, on a neutral periodic film of Hf16O40H16 with 14 Å of vacuum and a dipole correction. It was cut from the crystal's r²SCAN+rVV10 structure (indexed on a cell of 5.225, 5.015 and 5.038 Å at 90.0°, 90.0° and 90.0°), with a face of 5.038 × 7.242 Å at 90.0°. Energies are on a 2×1 k-mesh that is shifted off Γ. Levels are on a 2×2 one with Γ, which can miss a band's edge, and so are HSE06's energies, as differences from r²SCAN+rVV10's. One-shot HSE06 is HSE06's energy and levels on r²SCAN+rVV10's orbitals, without self-consistency. There is no vibrational energy, substrate or electrode. The learned potential PET-MAD, with an electrostatic term of ours, relaxed 1221 arrangements of a face on 2 cuts of the crystal, with the inside held, and then 64 whole films. With its steps, r²SCAN+rVV10 relaxed 3 structures, and this is the lowest that keeps the phase. The others ended +0.08 and +0.17 eV from it. No larger cell was searched, and no other phase unless the film fell into it. Every atom was free, with no symmetry. The other functionals' values are single points on that structure and on its crystal's. By our own marks, a film keeps its phase if at most a twentieth of its middle layers' bonds break, as few are new, and as vectors they lie within 0.35 Å of the crystal's on average. A bond that moves by over 1.2 Å counts as broken.", "known_errors": ["r²SCAN+rVV10's adsorption energies of water, with no vibrations, against 10 heats measured on oxides' powders: 39% off on average (our mark is 25%), and 10 are too large in size; the changes between them are 59% off (mark 50%), and 26 of 33 go the right way. This missed our marks.", "r²SCAN+rVV10's adsorption energies of water and ammonia, with no vibrations, against 6 from thermal desorption off single faces of TiO2 and MgO: 24% off on average (our mark is 25%), and 5 are too large in size; the changes between them are 40% off (mark 50%), and 6 of 6 go the right way. This met our marks.", "r²SCAN+rVV10's surface energies with water, against 7 measured on powders: 62% off on average (our mark is 25%), and 0 are too large in size; the changes between them are 92% off (mark 50%), and 13 of 17 go the right way. This missed our marks.", "The crystals' ionisation energies in HSE06, one-shot or self-consistent, against 9 from photoemission on oxides and GaN: 7% off on average (our mark is 10%), and 3 are too large in size; the changes between them are 71% off (mark 50%), and 24 of 27 go the right way. This missed our marks.", "A search with twice the effort, from another seed, found a lower form, by over 0.02 J/m², in 3 of 34 films with an ending or moved ions that keep their phase. The largest gain was 0.09 J/m², or 8% of their mean surface energy.", "The records give the forms so found, but a film with no such start may have missed as much.", "With hydrogen on the faces, the levels depend on which of several nearly tied arrangements is lowest. In 33 of our first 94 watered films with several forms, those within 0.1 eV of each other differed by over 0.5 eV in the vacuum's step, and by up to 1.9 eV, or 30% of an ionisation energy.", "In PBEsol, Quantum ESPRESSO's energies for each area differ from VASP's by 1.1% on average, in 82 of our bare films.", "On average over the 348 of our bare HfO2 films that had both, one-shot HSE06 differs from self-consistent HSE06 by 0.3% in the energy for each area, +0.05 eV (+0.6%) in the ionisation energy and +0.13 eV (+2.5%) in the gap.", "Another code, our DFT code, with its own PAW files, puts the polar, antipolar and tetragonal crystals' r²SCAN+rVV10 energies over the monoclinic's within 2.1 meV per cation of VASP's, and within 3.5%."], "doubts": ["Some of these results are doubtful; see the notes after them."], "thickness_at_the_crystal's_density_nm": 1.45, "r²SCAN+rVV10_phase": "Of the 78 bonds that its middle has as cut, it has broken 0, and it has made 0 new. As vectors they lie 0.04 Å from the crystal's. The coordination there is 6.8. So it keeps its phase.", "energies": {"about": "The film's energy over that of its crystal and the gases, for the area of its two faces, so it's their mean. The cell takes up 8 H2O, as free molecules at 0 K.", "surface_energy_J_per_m2": {"r²SCAN+rVV10": -0.682, "r²SCAN": -0.674, "PBEsol": -0.738, "LDA": -1.196, "one-shot HSE06": -0.493}, "the_compound's_usual_phase": "monoclinic (P2₁/c)", "the_film's_energy_over_that_phase's_crystal_and_the_gases_meV_per_cation": {"r²SCAN+rVV10": -149.4, "r²SCAN": -130.2, "PBEsol": -150.0, "LDA": -291.9, "one-shot HSE06": -68.6}, "its_own_crystal's_part_of_that_meV_per_cation": {"r²SCAN+rVV10": 44.8, "r²SCAN": 61.7, "PBEsol": 60.0, "LDA": 48.6, "one-shot HSE06": 71.9}, "coverage": "10.96 × (H2O taken up) per nm²", "energy_of_the_change_from_the_bare_film_eV": {"for": "each (H2O taken up)", "r²SCAN+rVV10": -1.569, "r²SCAN": -1.421, "PBEsol": -1.378, "LDA": -1.747, "one-shot HSE06": -1.233, "methods_agree_on_the_sign": "yes"}}, "r²SCAN+rVV10_stress": {"about": "The film's stress beyond its crystal's, as the mean of its two faces. It's positive where a face would shrink, and x is along the cell's first axis.", "surface_stress_N_per_m": {"xx": -0.78, "yy": -0.49, "xy": 0.0}}, "r²SCAN+rVV10_polarisation": {"cations'_mean_shift_against_the_anions_along_x_y_and_the_normal_A": {"in_the_crystal": [-0.287, 0.0, 0.0], "in_the_film's_middle": [-0.279, 0.0, 0.0]}, "about_that_shift": "The film's is the crystal's, plus the mean change in each middle cation's offset from the centre of the 8 anions that are its nearest in the unstrained crystal.", "that_shift_in_the_middle_along_the_crystal's_as_percent_of_it": 97}, "levels_eV": {"the_top's_vacuum_over_the_bottom's": {"r²SCAN+rVV10": 0.0, "r²SCAN": 0.0, "PBEsol": 0.01, "LDA": 0.0}, "about_the_edges": "Against the vacuum beside each face. The film's own edges are its last filled and first empty levels, wherever in the film they lie. The crystal's edges are those of the bulk, placed by the mean potential at the middle layers' cations, so they leave out surface states and confinement.", "the_film's_own_edges": {"r²SCAN+rVV10": {"top": {"ionisation_energy": 6.79, "electron_affinity": 1.72}, "bottom": {"ionisation_energy": 6.79, "electron_affinity": 1.72}, "gap": 5.07}, "one-shot HSE06": {"top": {"ionisation_energy": 7.55, "electron_affinity": 1.22}, "bottom": {"ionisation_energy": 7.55, "electron_affinity": 1.22}, "gap": 6.33}}, "the_crystal's_edges": {"r²SCAN+rVV10": {"top": {"ionisation_energy": 6.76, "electron_affinity": 1.75}, "bottom": {"ionisation_energy": 6.76, "electron_affinity": 1.75}, "gap": 5.01}, "one-shot HSE06": {"top": {"ionisation_energy": 7.51, "electron_affinity": 1.24}, "bottom": {"ionisation_energy": 7.52, "electron_affinity": 1.24}, "gap": 6.27}}, "change_in_the_crystal's_ionisation_energy_from_the_bare_film_as_the_faces'_mean": {"r²SCAN+rVV10": 0.52, "one-shot HSE06": 0.52, "methods_agree_on_the_sign": "yes"}}, "r²SCAN+rVV10_structure": {"about": "Coordinations are Hoppe's effective ones, with their weighted bond lengths. An anion's charge is Bader's, with its hydrogens'. A face's anions are those down to 1.2 Å under its outer layer of cations.", "space_group_within_0.05_A": "P2_1", "its_cut_leaves_two_like_faces": true, "the_crystal": {"coordination": 6.8, "bond_A": 2.131, "bader_charge_e": 2.66, "anions": ["4 O on 3 cations at 2.10 Å, -1.32 e", "4 O on 4 cations at 2.17 Å, -1.34 e"]}, "layers_of_cations_from_the_top": {"coordination": [6.8, 6.6, 6.8, 6.8, 6.8, 6.8, 6.6, 6.8], "bond_A": [2.125, 2.121, 2.13, 2.129, 2.129, 2.13, 2.121, 2.125], "bader_charge_e": [2.68, 2.66, 2.66, 2.66, 2.66, 2.66, 2.66, 2.68]}, "spacings_between_them_A": [1.592, 2.025, 1.592, 2.033, 1.592, 2.025, 1.592], "their_changes_from_the_crystal's_percent": [1.4, -1.1, 1.3, -0.7, 1.3, -1.1, 1.3], "each_face's_anions_and_any_foreign_ones_inside": {"top": ["3 O on 3 cations at 2.08 Å, -1.31 e", "2 OH on 1 cation at 2.11 Å, -0.69 e", "1 OH on 2 cations at 2.17 Å, -0.69 e", "1 OH on 3 cations at 2.25 Å, -0.69 e", "1 OH2 on 0 cations, -0.00 e", "1 OH2 on 1 cation at 2.23 Å, -0.01 e"], "bottom": ["3 O on 3 cations at 2.08 Å, -1.31 e", "2 OH on 1 cation at 2.11 Å, -0.69 e", "1 OH on 2 cations at 2.17 Å, -0.70 e", "1 OH on 3 cations at 2.25 Å, -0.69 e", "1 OH2 on 0 cations, -0.00 e", "1 OH2 on 1 cation at 2.23 Å, -0.01 e"]}, "cell_A": [[5.038, 0.0, 0.0], [0.0, 7.242, 0.0], [0.0, 0.0, 31.7]], "fractional_positions": {"O": "0.1927 0.4520 0.7797; 0.6867 0.2130 0.7564; 0.5142 0.8494 0.7539; 0.0163 0.8139 0.7510; 0.4835 0.5181 0.7089; 0.1264 0.1472 0.7058; 0.9686 0.5087 0.6951; 0.6221 0.0079 0.6783; 0.1099 0.8074 0.6657; 0.4982 0.3051 0.6399; 0.5987 0.6829 0.6385; 0.0012 0.2732 0.6361; 0.4990 0.0037 0.5919; 0.0997 0.6064 0.5913; 0.9989 0.9822 0.5879; 0.6042 0.4861 0.5644; 0.1067 0.2798 0.5499; 0.4941 0.7799 0.5261; 0.6074 0.1573 0.5234; 0.9937 0.7619 0.5221; 0.4938 0.4822 0.4779; 0.1074 0.0868 0.4767; 0.9942 0.4642 0.4738; 0.6067 0.9642 0.4501; 0.1040 0.7580 0.4355; 0.4989 0.2618 0.4121; 0.5995 0.6377 0.4087; 0.9989 0.2403 0.4081; 0.5013 0.9710 0.3639; 0.0986 0.5610 0.3615; 0.9982 0.9389 0.3601; 0.6101 0.4367 0.3342; 0.1222 0.2361 0.3217; 0.4687 0.7354 0.3049; 0.6265 0.0969 0.2942; 0.9835 0.7261 0.2911; 0.5161 0.4302 0.2489; 0.0140 0.3947 0.2461; 0.1866 0.0311 0.2436; 0.6927 0.7918 0.2203", "H": "0.9252 0.8566 0.7759; 0.1091 0.5722 0.7757; 0.0521 0.3643 0.7734; 0.5583 0.2836 0.7723; 0.5538 0.9831 0.7572; 0.3126 0.8341 0.7534; 0.3666 0.4978 0.7336; 0.1219 0.0515 0.7273; 0.6218 0.1927 0.2727; 0.8666 0.7463 0.2664; 0.8124 0.4100 0.2466; 0.0536 0.2609 0.2428; 0.0581 0.9605 0.2277; 0.5521 0.8796 0.2266; 0.6091 0.6716 0.2243; 0.4249 0.3876 0.2241", "Hf": "0.7551 0.7548 0.6990; 0.7463 0.2749 0.6937; 0.2410 0.5325 0.6482; 0.2564 0.0467 0.6441; 0.7490 0.2379 0.5841; 0.7428 0.7541 0.5805; 0.2450 0.0111 0.5340; 0.2446 0.5280 0.5301; 0.7446 0.7160 0.4699; 0.7449 0.2330 0.4659; 0.2429 0.4900 0.4195; 0.2489 0.0061 0.4159; 0.7564 0.1974 0.3558; 0.7410 0.7116 0.3518; 0.2465 0.9692 0.3063; 0.2551 0.4893 0.3010"}}, "notes_on_the_results": {"doubts": ["Some of its molecules are on no cation, and can turn at little cost, so its levels and the vacuum's step are those of just one of many nearly tied arrangements."]}, "run_times": ["a crystal's r²SCAN+rVV10 relaxation in VASP, with steps from PET-MAD (12 atoms): 430 s on 8 vCPUs (AMD EPYC).", "a search of the faces with the learned potential PET-MAD, 7 runs (48 to 72 atoms): 126 to 1,157 s each on 16 vCPUs (AMD EPYC, Intel Xeon).", "a film's r²SCAN+rVV10 relaxation in VASP, with steps from PET-MAD, 4 runs (48 to 72 atoms): 416 to 1,013 s each on 16 vCPUs (AMD EPYC).", "relaxations with the learned potential PET-MAD, 6 runs (48 to 72 atoms): 26 to 71 s each on 8 vCPUs (AMD EPYC, Intel Xeon).", "a film's single points in VASP, in r²SCAN+rVV10, r²SCAN, PBEsol and the LDA, with Bader's charges by critic2, 2 runs (48 to 72 atoms): 598 to 993 s each on 16 vCPUs (AMD EPYC).", "a film's one-shot HSE06 single point in VASP, after one in r²SCAN+rVV10, 2 runs (48 to 72 atoms): 619 to 1,131 s each on 16 vCPUs (AMD EPYC).", "a crystal's single points in VASP, in r²SCAN+rVV10, r²SCAN, PBEsol and the LDA, with Bader's charges by critic2, 2 runs (12 atoms): 138 to 257 s each on 8 vCPUs (AMD EPYC, Intel Xeon).", "a crystal's one-shot HSE06 single point in VASP, after one in r²SCAN+rVV10, 3 runs (12 atoms): 124 to 135 s each on 8 vCPUs (AMD EPYC, Intel Xeon).", "a crystal's r²SCAN+rVV10 relaxation in VASP, with steps from PET-MAD (12 atoms): 473 s on 16 vCPUs (AMD EPYC).", "a crystal's single points in VASP, in r²SCAN+rVV10, r²SCAN, PBEsol and the LDA, with Bader's charges by critic2 (12 atoms): 176 s on 16 vCPUs (AMD EPYC).", "a film's HSE06 single point in VASP, after one in r²SCAN+rVV10 (48 atoms): 3,309 s on 32 vCPUs (Intel Xeon).", "a crystal's HSE06 single point in VASP, after one in r²SCAN+rVV10 (12 atoms): 1,012 s on 32 vCPUs (AMD EPYC).", "a molecule's r²SCAN+rVV10 relaxation in VASP, and its single points in the other functionals (3 atoms): 457 s on 16 vCPUs (AMD EPYC)."]}